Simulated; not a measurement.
{"formula": "Zr5CBi3", "space_group": "P6_3/mcm", "property": "Bader charges", "method": {"name": "r²SCAN, with Bader's analysis of the density", "program": "our DFT code", "known_error": "In our tests on over 100 crystals, our DFT code's and VASP's mean charges of an element differed by 0.01 e in the median, and by about 0.3 e at most, in perchlorates, where our DFT code's match a calculation with all the electrons."}, "notes": ["Sites are numbered by element in the order of the structure's list, and are given only where an element's atoms differ by 0.05 e or more.", "A Bader charge is not an oxidation state: in a salt it's usually smaller, and in an alloy it also counts how the atoms share the space.", "Our own script averages the atoms' charges, and gives any maximum of the density on a bond between two like atoms of a non-metal or metalloid to those atoms.", "Electrons between the atoms, as in an electride, count as an atom's unless the density has a maximum there.", "The values leave out spin–orbit coupling."], "values": {"mean_charges_e": {"Zr": 1.27, "C": -2.05, "Bi": -1.43}, "charges_of_unlike_sites_e": {"Zr1": 0.98, "Zr2": 1.47}, "mean_basin_volumes_Å3": {"Zr": 16.4, "C": 14.5, "Bi": 31.5}}, "structure": {"cell": {"a": 8.609, "c": 5.949}, "sites": [["Zr", "4d", "1/3", "2/3", 0], ["Zr", "6g", 0.213, 0, 0.25], ["C", "2b", 0, 0, 0], ["Bi", "6g", 0.5966, 0, 0.25]], "relaxed_in": "r²SCAN", "starting_structure": "a calculated one from the Alexandria database"}, "ground_state": {"method": "r²SCAN", "program": "our DFT code", "energy_above_hull_meV_per_atom": 28, "magnetic_order": "none"}, "run_times": {"this_property": ["Our DFT code, r²SCAN single point with Bader charges (18 atoms, 324 k-points): 13 s on 16 vCPUs (AMD EPYC)."]}}